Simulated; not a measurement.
{"step": "Ru(Me-amd)* → Ru(CH3NC(CH3)NCH2)* + H*", "abbreviations": {"Me-amd": "N,N'-dimethylacetamidinate, C4H9N2"}, "face": "Ru(10-11)", "about": "Part of a network of reactions for the thermal atomic layer deposition of Ru on itself. The slab was cut from the crystal at rev-vdW-DF2's lattice (a = 2.711, c = 4.276 Å), and is 6.5 Å thick, with its lowest 50% of atoms held. In rev-vdW-DF2 its surface energy is 10% above that of the lowest face that was tried, (0001). In rev-vdW-DF2's tests of this slab with Cl, CO and an adatom, a finer k-mesh than the energies' moved an energy of adsorption by up to 0.02 eV (1.0%), a wider cell (where the site was the same) by 0.008 eV (0.4%), and more held layers by 0.09 eV (4.8%), where the percentages are of those energies' mean size.", "method": "Plane-wave PAW DFT in our DFT code. rev-vdW-DF2 made the structures and vibrations, from starts that learned potentials proposed, and r²SCAN+rVV10, optB88-vdW and RPBE are single points on those structures. optB88-vdW is close kin to rev-vdW-DF2, so their agreement shows little, and RPBE has no dispersion, so it binds large fragments too weakly. A star marks what is adsorbed. Each fragment is alone in its cell on a clean face, where a film that grows is crowded and rough. Energies are electronic, with no zero-point energy unless they say so. The slab is Ru56, with its lowest 28 atoms held, in a cell of 0.93 nm² by 25 Å, with a dipole correction. Its k-mesh is 2×2 shifted for structures and 3×3 for energies, which are extrapolated from a Gaussian smearing of 0.2 eV. Each energy had a search for lower electronic states. rev-vdW-DF2's also tested for a magnet, and the other methods have spin only where it found one. Wavenumbers are with the slab held still, so by the reduced mass the stretch of a bond to one of its atoms is too low, by up to about half where that atom is much the lighter. Reactants and products are each at their lowest found, and apart, from runs that aren't among those timed here. Atoms count as bonded within 1.22 times the sum of their covalent radii plus 0.1 Å, and hollows of different stacking aren't told apart.", "search": "The learned potential PET-MAD began 18 scans and 40 guesses with the bonds half made, and refined the lowest, which it also tried at 24 other places. Another learned potential climbed from 32 copies of the lowest tops. DFT tried 4 of the lowest paths, and a lower one may exist. Moves between sites and conformers are taken to be faster than the step. One calculator jumped between all these structures, which is the likely cause of any warning on its trajectory's energy.", "known_errors": ["Against 15 barriers of small molecules on Ru, Rh, Ir and NiAl, derived from measurements (three are those of functionals that match molecular beams, one of them RPBE), the mean absolute error was 0.41 eV (46% of the mean size) in rev-vdW-DF2, 0.50 (55%) in r²SCAN+rVV10, 0.35 (39%) in optB88-vdW and 0.16 (18%) in RPBE. On average rev-vdW-DF2 put the 7 from the gas 0.56 eV (77%) too low, the 5 splittings on the surface 0.29 eV (31%) too low and the 3 recombinations 0.28 eV (22%) too high. In rev-vdW-DF2, 29 differences between them of over 0.2 eV (0.87 on average) were 58% off, and 86% had the right sign. So rev-vdW-DF2 missed our pass mark (0.2 eV and 25%, with differences under 50% off and 85% right in sign). RPBE met it. Trends between faces are barely tested. No measured case had a halogen, a precursor or a large ligand, or was on Mo or a silicide.", "In all 26 whole reactions that were checked against tabulated enthalpies (of metal halides, carbonyls and RuO₄), all four methods put the way from the gaseous precursor to the film too far uphill, by a mean 1.6 to 1.9 eV a molecule (47% to 57% of the mean size). Their spread doesn't show this error, and how it's shared among the steps is unknown.", "A random 162 steps were searched again on PET-MAD alone, about three times as hard and from another seed. In rev-vdW-DF2 its top was over 0.1 eV lower (about 14% of a typical barrier) in 24, and that much higher in 11. Only 10 of the lower ones were converged saddles that lead to the products, and those were at most 0.5 eV lower.", "As a test of the program alone, VASP made r²SCAN+rVV10 single points on the same structures for 1099 steps of smaller fragments without spin. Its barriers differed from our DFT code's by a mean 0.004 eV (0.6% of their mean size), and by at most 0.03."], "outcome": "The top is a saddle that was converged on DFT's forces, with a negative curvature along its mode. DFT relaxations from its two sides gave the structures before and after it. Those could stop at 0.05 eV/Å, so either may be a shelf and no true minimum.", "top_above_the_reactants_eV": {"rev-vdW-DF2": 0.6, "r²SCAN+rVV10": 0.66, "optB88-vdW": 0.62, "RPBE": 0.29, "range": "0.37 eV, 68% of their mean size (0.06 eV without RPBE)"}, "reaction_energy_eV": {"rev-vdW-DF2": -0.33, "r²SCAN+rVV10": -0.34, "optB88-vdW": -0.31, "RPBE": -0.64, "range": "0.33 eV, 81% of their mean size (0.03 eV without RPBE)", "signs": "agree"}, "rates": {"about": "By transition-state theory, at kT/h over the highest in free energy of the top and the two sides, with no tunnelling, diffusion or count of equivalent paths. Where two fragments meet, a constant is per site, and is to be multiplied by both coverages. The adsorbate's atoms vibrate harmonically on a rigid slab, with imaginary modes and those under 50 cm⁻¹ raised to that, which understates the entropy of what is loosely bound.", "°C": [200, 300, 400], "forward": {"rev-vdW-DF2_zero_point_change_to_the_top_eV": -0.14, "rev-vdW-DF2_prefactor_over_the_top_at_300_°C_per_s": "2.6e+13", "log10_rate_constant_per_s": {"rev-vdW-DF2": [8.5, 9.4, 10.1], "r²SCAN+rVV10": [7.8, 8.8, 9.6], "optB88-vdW": [8.2, 9.2, 9.9], "RPBE": [11.7, 12.1, 12.3], "range": [3.9, 3.3, 2.7], "range_without_RPBE": [0.7, 0.6, 0.5]}}, "backward": {"rev-vdW-DF2_zero_point_change_to_the_top_eV": -0.01, "rev-vdW-DF2_prefactor_over_the_top_at_300_°C_per_s": "7.9e+12", "log10_rate_constant_per_s": {"rev-vdW-DF2": [3.0, 4.8, 6.0], "r²SCAN+rVV10": [2.3, 4.2, 5.5], "optB88-vdW": [3.0, 4.8, 6.0], "RPBE": [3.0, 4.8, 6.0], "range": [0.7, 0.6, 0.5], "range_without_RPBE": [0.7, 0.6, 0.5]}}}, "in_rev-vdW-DF2": {"apart": {"Ru(Me-amd)*": "Ru to 4 Ru; N to 1 Ru; C to 1 Ru; N to 2 Ru", "Ru(CH3NC(CH3)NCH2)*": "Ru to 4 Ru; C to 1 Ru; N to 2 Ru", "H*": "H to 3 Ru"}, "along_the_path": {"before": {"eV_against_the_top_on_the_structures_mesh": -0.4, "parting_C13–H14_Å": 1.11, "bonded": "Ru to 4 Ru; N to 2 Ru"}, "top": {"eV_against_the_top_on_the_structures_mesh": 0.0, "parting_C13–H14_Å": 1.45, "bonded": "Ru to 4 Ru; N to 2 Ru; C to 1 Ru; H to 1 Ru"}, "after": {"eV_against_the_top_on_the_structures_mesh": -0.79, "parting_C13–H14_Å": 2.7, "bonded": "Ru to 4 Ru; N to 2 Ru; C to 1 Ru; H to 2 Ru"}}, "at_the_top": {"bonds_to_the_slab_Å": {"Ru1–Ru(s)": [2.48, 2.49, 2.51, 2.55], "N12–Ru(s)": [2.09, 2.23], "C13–Ru(s)": [2.27], "H14–Ru(s)": [1.71]}, "own_bonds_Å": {"Ru1–N6": 2.08, "C2–N6": 1.46, "N6–C7": 1.31, "C7–C8": 1.5, "C7–N12": 1.39, "N12–C13": 1.46}, "bader_charge_e": -0.31, "bader_charges_e": {"Ru1": 0.17, "C2": 0.32, "N6": -1.11, "C7": 0.97, "C8": 0.01, "N12": -1.05, "C13": 0.18}, "work_function_eV": {"clean": 5.2, "with_it": 3.56}, "d_band_centre_of_the_bonded_atoms_when_clean_eV": -1.38, "largest_move_of_a_slab_atom_Å": 0.11, "wavenumbers_cm-1": "886i 57 86 96 118 136 157 164 188 206 225 238 309 331 353 417 508 533 542 639 767 836 951 987 1014 1067 1083 1105 1122 1156 1277 1348 1379 1398 1412 1424 1432 1440 1500 1711 2898 2908 2938 2947 2973 2990 3008 3042", "structure_Å": "Ru1 0.00 0.00 1.52; C2 1.03 1.65 3.84; H3 0.66 1.79 4.88; H4 1.70 2.48 3.58; H5 1.60 0.72 3.80; N6 -0.08 1.57 2.89; C7 -0.91 2.59 2.79; C8 -0.88 3.75 3.74; H9 0.09 4.28 3.65; H10 -0.99 3.43 4.79; H11 -1.67 4.48 3.49; N12 -1.81 2.59 1.73; C13 -3.23 2.77 1.99; H14 -3.93 3.71 1.13; H15 -3.42 3.55 2.75; H16 -3.73 1.84 2.30; Ru(s) 1.17 -1.44 -0.22; Ru(s) 1.14 1.29 -0.26; Ru(s) -1.46 -1.45 0.09; Ru(s) -1.50 1.35 0.07; Ru(s) -1.44 3.99 0.04; Ru(s) -3.77 2.66 -0.22"}}, "run_times": ["a search for a fragment's poses with the learned potential PET-MAD (72 atoms): 753 s on 16 vCPUs (AMD EPYC).", "a search for a step's saddles with the learned potential PET-MAD (72 atoms): 768 s on 16 vCPUs (AMD EPYC).", "rev-vdW-DF2 search for a saddle and its ends in our DFT code, with the learned potential PET-MAD choosing the steps, 2 runs (72 atoms): 1,271 to 1,594 s each on 16 vCPUs (Intel Xeon).", "rev-vdW-DF2 relaxation of a slab in our DFT code (56 atoms): 27 s on 16 vCPUs (AMD EPYC).", "rev-vdW-DF2 single point on a slab in our DFT code, with a search for lower electronic states, 3 runs (56 to 72 atoms): 19 to 386 s each on 16 vCPUs (AMD EPYC).", "r²SCAN+rVV10 single point on a slab in our DFT code, with a search for lower electronic states, 2 runs (56 to 72 atoms): 107 to 244 s each on 16 vCPUs (AMD EPYC, Intel Xeon).", "optB88-vdW single point on a slab in our DFT code, with a search for lower electronic states, 2 runs (56 to 72 atoms): 45 to 68 s each on 16 vCPUs (AMD EPYC, Intel Xeon).", "RPBE single point on a slab in our DFT code, with a search for lower electronic states, 2 runs (56 to 72 atoms): 29 to 65 s each on 16 vCPUs (AMD EPYC).", "searches for saddles and their ends with a learned potential, and not DFT (72 atoms): 37 s on one shared H100.", "rev-vdW-DF2 force constants of an adsorbate by finite differences in our DFT code, 3 runs (72 atoms): 521 to 786 s each on 16 vCPUs (AMD EPYC, Intel Xeon)."]}